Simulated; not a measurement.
{"material": "amorphous As₁₈Se₄₃S₃₉", "nominal_atomic_percent": {"As": 18.0, "S": 39.0, "Se": 43.0}, "how_its_cells_were_made": "A learned potential (a NEP) cooled 6 melts of about 100 atoms (starting temperature 1200 K) at 0.7 K/ps, under 0.3 GPa, and another, PET-MAD, annealed them. VASP, in r²SCAN+rVV10 without spin, then relaxed each glass's atoms and volume at 0 K. The melts were cooled under a load, which was chosen to bring six trial glasses near their measured densities. So fast a quench leaves more disorder than a real glass has, and the composition may really crystallise or unmix.", "cell": "Number 3 of 6. One cell's values scatter about the glass's.", "atoms_in_the_cell": {"As": 18, "S": 39, "Se": 43}, "structure": {"method": "A learned potential's quench, last relaxed in r²SCAN+rVV10 by our DFT code.", "cubic_cell_side_angstrom": 14.164, "positions_angstrom": {"As": [[13.16, 0.73, 13.1], [4.34, 4.82, 6.12], [1.97, 8.0, 13.82], [8.11, 13.76, 1.53], [1.83, 9.2, 5.79], [4.65, 0.54, 0.78], [7.58, 10.14, 7.02], [10.76, 11.22, 5.69], [6.72, 10.23, 12.29], [12.0, 2.55, 5.32], [0.28, 7.5, 9.15], [6.64, 5.28, 3.24], [7.89, 13.87, 11.71], [9.04, 3.93, 5.46], [2.99, 2.28, 12.13], [3.14, 8.45, 11.02], [8.36, 13.66, 8.03], [5.73, 11.42, 2.61]], "S": [[11.15, 9.08, 2.92], [10.0, 6.1, 9.0], [12.63, 8.53, 0.07], [0.18, 10.11, 7.26], [13.05, 4.49, 9.67], [3.1, 0.68, 7.36], [6.03, 5.87, 7.23], [0.4, 0.66, 3.68], [7.49, 11.6, 1.17], [13.32, 4.34, 4.55], [13.47, 12.28, 10.76], [2.07, 13.05, 7.77], [12.82, 7.37, 12.55], [1.56, 6.77, 10.86], [9.16, 6.25, 5.24], [13.45, 3.62, 2.65], [10.8, 13.58, 5.67], [6.37, 9.4, 10.16], [0.24, 13.26, 4.93], [10.03, 7.71, 10.33], [0.39, 2.14, 0.02], [3.28, 8.54, 7.35], [8.8, 4.76, 0.68], [0.51, 1.84, 9.08], [8.77, 4.7, 9.86], [8.97, 10.51, 11.84], [0.83, 9.7, 9.15], [11.01, 3.51, 12.45], [3.5, 3.04, 10.06], [7.76, 3.65, 2.04], [10.71, 3.54, 6.91], [6.02, 9.26, 3.16], [12.21, 10.44, 13.63], [4.01, 6.53, 4.66], [13.62, 4.78, 7.84], [0.98, 11.59, 3.91], [8.84, 11.5, 8.33], [4.04, 7.52, 12.88], [2.67, 12.51, 9.63]], "Se": [[7.57, 0.98, 13.7], [0.63, 2.83, 7.18], [5.48, 3.48, 4.41], [5.97, 13.76, 7.86], [5.51, 11.21, 6.94], [10.46, 5.84, 1.75], [2.74, 5.41, 3.21], [12.57, 5.1, 1.16], [5.99, 12.41, 11.55], [10.05, 3.0, 10.47], [6.7, 7.19, 10.4], [0.96, 3.53, 12.57], [2.86, 13.34, 1.67], [4.0, 11.45, 0.87], [10.65, 6.88, 12.24], [1.85, 6.78, 7.38], [12.31, 7.65, 4.12], [4.62, 3.61, 13.3], [9.54, 12.39, 12.75], [2.33, 1.89, 4.14], [6.28, 2.11, 8.03], [2.96, 11.16, 4.82], [11.66, 11.16, 3.42], [6.99, 8.05, 1.55], [14.0, 11.66, 0.16], [3.81, 2.76, 1.18], [1.87, 10.0, 12.45], [2.38, 8.86, 1.86], [10.98, 7.17, 6.02], [12.52, 1.21, 9.31], [5.49, 6.28, 1.34], [10.94, 1.61, 13.53], [12.79, 13.52, 0.88], [8.69, 14.11, 5.69], [5.0, 6.13, 9.27], [1.14, 7.05, 2.76], [1.18, 13.37, 11.09], [12.61, 13.1, 8.85], [5.7, 2.52, 10.22], [8.61, 10.69, 4.88], [6.18, 0.45, 2.68], [3.74, 0.44, 5.25], [10.26, 2.81, 3.69]]}}, "density": {"method": "The volume that VASP's r²SCAN+rVV10 gave after the learned potential's quench.", "known_error": "It was about 4% under the measured density in 32 chalcogenide glasses and films.", "g_per_cm3": 3.5}, "thermal_conductivity": {"method": "Calculated by the harmonic theory of Allen and Feldman, in r²SCAN+rVV10 without spin, by our plane-wave PAW DFT code. That relaxed the cell's atoms again at its volume, to 0.003 eV/Å, and found its force constants by perturbation theory, at 300 eV and Γ. They were interpolated to 4×4×4 wavevectors. The long-ranged forces of the Born charges are left out in this cell, where the filled and empty levels at that k-point, which may be a defect's, lie within 0.5 eV, and the levels there are smeared by 0.05 eV. A mode's diffusivity sums its couplings to the others by the heat flux, and we gave that sum's delta function a Gaussian's standard deviation of 0.46 meV, which is four spacings of the lower half of the modes. The modes have Bose–Einstein statistics, and the structure is frozen at every temperature. Anharmonicity, the long free paths of sound waves, any electrons' heat and a film's interfaces are left out.", "known_error": "It usually reads low, and it failed its check on changes. For about 35 chalcogenide glasses and films at room temperature, it gave a median of about 0.75 of the measured value, and 0.6 to 1.15 for eight in ten. Most bulk selenides read about 0.7, as did Ge₂Sb₂Te₅, the best-measured film, while one laboratory's films and two Te-rich glasses mostly read high. It followed the changes among bulk Ge–Ga–Se glasses, but among like tellurides it did worse than assuming none. Other temperatures are unchecked, and many such glasses soften or crystallise below 600 K.", "cautions": ["Some of these results are doubtful; see the notes after them."], "at_300_k_w_per_m_k": 0.131, "along_x_y_and_z_at_300_k_w_per_m_k": [0.122, 0.144, 0.128], "by_temperature_w_per_m_k": {"100 K": 0.122, "150 K": 0.127, "200 K": 0.13, "250 K": 0.131, "300 K": 0.131, "400 K": 0.132, "500 K": 0.132, "600 K": 0.132}, "notes_on_the_results": {"cautions": ["In this cell, some interpolated modes away from Γ are imaginary, and are left out."]}}, "run_times": ["r²SCAN+rVV10 relaxation, perturbation theory and Allen–Feldman sums in our DFT code (100 atoms): 713 s on 16 vCPUs (AMD EPYC)."]}